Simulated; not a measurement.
{"formula": "Ba8PtAu2In", "space_group": "P2/m", "property": "relaxed structure and formation energy", "method": {"name": "r²SCAN", "program": "our DFT code", "known_error": "On alloys and other crystals with few anions or none in our tests, it missed measured formation enthalpies by 0.05 eV per atom and volumes by 1.5% on average. Its competing phases and elements may have used any of our builds. Put on one zero, their energies agreed within 0.13 meV per atom in nine of ten, but about one magnetic run in fifty ended in another state."}, "notes": ["The values with spin–orbit coupling rest on a further run, with no atom moved and the spins started along c. All the others leave it out. In our tests on six compounds, our DFT code and VASP differed by 0.01 eV per atom on average in the coupling's effect on the formation energy.", "The hull is built from a list of measured and predicted phases of these elements, in the same method. Most of those were relaxed by a learned potential and then loosely by DFT, which in a few left the potential's cell as it was.", "In our tests the cohesive energies of 22 transition metals missed by 0.4 eV per atom on average, and a compound carries its elements' errors in proportion.", "The states at the Fermi level are averaged over about 0.1 eV.", "A label such as Ba1 counts that element's sites, in the structure's order.", "The formation energy is relative to bcc Ba, fcc Pt, fcc Au and tetragonal In.", "Our list of phases has no other structure of this formula, so none was compared."], "caution": "Some of these results are doubtful; see the notes after them.", "values": {"formation_energy_eV_per_atom": -0.517, "energy_above_hull_meV_per_atom": 60, "cohesive_energy_eV_per_atom": 3.12, "band_gap_eV": 0.0, "states_at_fermi_level_per_eV_per_atom": 0.86, "unenhanced_sommerfeld_coefficient_mJ_per_K2_per_mol_of_atoms": 2.02, "density_g_per_cm3": 4.98, "volume_Å3_per_atom": 50.07, "magnetic_order": "ferromagnetic", "kind_of_order_is_decided_in_this_method": false, "net_moment_μB_per_formula_unit": 0.47, "formation_energy_with_spin_orbit_eV_per_atom": -0.504, "band_gap_with_spin_orbit_eV": 0.0, "dimensions_of_bonding": 3, "is_polar": false, "nearest_neighbours_Å": {"Ba–Pt": 3.12, "Ba–Au": 3.31, "Ba–In": 3.46}, "neighbours": {"Ba1": "1 Pt at 3.24 Å and 2 Au at 3.36 Å", "Ba2": "2 Au at 3.32 Å and 1 In at 3.46 Å", "Ba3": "1 Pt at 3.12 Å, 1 Au at 3.31 Å and 1 In at 3.49 Å", "Pt": "6 Ba (4 at 3.12 and 2 at 3.24 Å) [octahedron]", "Au": "6 Ba (2 at 3.31, 2 at 3.32 and 2 at 3.36 Å) [octahedron, angles 81 to 96°]", "In": "6 Ba (2 at 3.46 and 4 at 3.49 Å) [octahedron, angles 77 to 103°]"}, "lowest_mixture_of_other_formulas": [{"formula": "Ba3Pt", "space_group": "R-3", "share_of_atoms": 0.333, "formation_energy_eV_per_atom": -0.579, "structure_is_from": "our own calculations"}, {"formula": "Ba28In11", "space_group": "Imm2", "share_of_atoms": 0.295, "formation_energy_eV_per_atom": -0.395, "structure_is_by_analogy": true}, {"formula": "Ba3Au2", "space_group": "R-3", "share_of_atoms": 0.189, "formation_energy_eV_per_atom": -0.657, "structure_is_from": "the Materials Project"}, {"formula": "BaAu", "space_group": "Pnma", "share_of_atoms": 0.182, "formation_energy_eV_per_atom": -0.789, "structure_is_from": "the Materials Project"}], "energy_above_that_mixture_meV_per_atom": 60}, "structure": {"cell": {"a": 7.681, "b": 9.891, "c": 7.909, "beta": 91.05}, "sites": [["Ba", "2m", 0.2676, 0, 0.6875], ["Ba", "2n", 0.2777, 0.5, 0.6602], ["Ba", "4o", 0.2208, 0.2248, 0.1778], ["Pt", "1a", 0, 0, 0], ["Au", "2l", 0.5, 0.2442, 0.5], ["In", "1b", 0, 0.5, 0]], "relaxed_in": "r²SCAN", "before_relaxation": {"source": "a calculated one from the Alexandria database", "space_group": "P2/m", "cell": {"a": 7.695, "b": 9.97, "c": 7.935, "beta": 90.81}, "sites": [["Ba", "2m", 0.2634, 0, 0.6821], ["Ba", "2n", 0.2762, 0.5, 0.6589], ["Ba", "4o", 0.2256, 0.2258, 0.1726], ["Pt", "1a", 0, 0, 0], ["Au", "2l", 0.5, 0.245, 0.5], ["In", "1b", 0, 0.5, 0]]}}, "notes_on_the_results": {"notes": ["DFT reaches this structure both by itself and after a learned potential has taken the relaxation's first steps. No distortion of lower symmetry was looked for, except any that an order of spins or orbitals brings, so the crystal may be unstable against one.", "The magnetic order is undecided, since no order with opposed spins was tried. DFT often gives a metal weak moments that the real one lacks, so this one's may not be real.", "Its states at the Fermi level have no value with spin–orbit coupling, since the ground state and the further runs with it and without it don't all have the same net moment, which may or may not be the coupling's doing."]}, "run_times": {"relaxation_and_ground_state": ["The learned potential PET-MAD, first guess at the structure, which DFT may not use (12 atoms): 11 s on 4 vCPUs (Intel Xeon).", "Our DFT code, r²SCAN single point, 3 runs (12 atoms): from 17 s (60 k-points, light settings) to 35 s (16 k-points, spin-polarised) on 4 vCPUs (AMD EPYC), summing to 80 s.", "Our DFT code, r²SCAN single point, 2 runs (12 atoms, 60 k-points, spin-polarised, light settings): 17 to 24 s each on 16 vCPUs (AMD EPYC).", "Our DFT code, r²SCAN relaxation, 6 runs (12 atoms): from 33 s (150 k-points, 5 steps) to 87 s (72 k-points, spin-polarised, 6 steps) on 16 vCPUs (AMD EPYC), summing to 6.1 min.", "Our DFT code, r²SCAN single point with band energies (12 atoms, 150 k-points, bands at 138 k-points, spin-polarised): 71 s on 16 vCPUs (AMD EPYC).", "Our DFT code, r²SCAN single point with density of states, 2 runs (12 atoms, 36 k-points, 288-point k-mesh for the density of states, spin-polarised): 37 to 43 s each on 16 vCPUs (AMD EPYC).", "Our DFT code, r²SCAN+SOC single point with density of states (12 atoms, 36 k-points, 288-point k-mesh for the density of states): 3.9 min on 16 vCPUs (AMD EPYC).", "Together these used 3.6 vCPU-hours."]}}